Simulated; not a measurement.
{"formula": "CsIn2PuI6", "space_group": "P1", "property": "magnetic ground state among collinear orders", "method": {"name": "r²SCAN+rVV10", "program": "dft", "known_error": "On compounds of Ce, Yb and the actinides in our tests, it told rightly whether a magnet has a net moment or is an antiferromagnet in 29 of 41, and gave moments to 30 of 43 that have no magnetic order."}, "notes": ["The moments are spins alone, and a site's is that within a sphere whose radius is about 0.4 of its atom's shortest bond.", "The values with spin–orbit coupling rest on a further run, with no atom moved and the spins started along c. All the others leave it out. A small change in an actinide's spin doesn't show that the coupling matters little.", "A partly filled 5f shell has several states in r²SCAN, and a calculation can end in one that is up to 0.1 eV per atom above the lowest, with another gap and another ranking of the magnetic orders. An order of the 5f electrons can distort a crystal far more here than it really does: in our tests it strained a cubic one by 3.5%.", "The moments on plutonium are the spins alone, without the orbital moment, which opposes the spin and is usually as large or larger. The real moments on plutonium, and their order, may be quite different, or they may vanish. With five 5f electrons plutonium's real moment is about 1 μB at most, and with six it is zero, so a larger spin here doesn't mean a larger real moment.", "r²SCAN puts the filled 5f levels of plutonium too high and the empty ones too low, so the real gap may be much wider than r²SCAN's, as it was by 1.5 to 2 eV in our tests of three dioxides."], "caution": "Some of these results are doubtful; see the notes after them.", "structure": {"cell": {"a": 7.673, "b": 8.674, "c": 8.69, "alpha": 95.46, "beta": 115.54, "gamma": 110.64}, "sites": [["Cs", "1a", 0, 0, 0], ["In", "1a", 0.6275, 0.2926, 0.8426], ["In", "1a", 0.6302, 0.8302, 0.4142], ["Pu", "1a", 0.9908, 0.4812, 0.4305], ["I", "1a", 0.1335, 0.2541, 0.6683], ["I", "1a", 0.1886, 0.4704, 0.1871], ["I", "1a", 0.3825, 0.828, 0.6617], ["I", "1a", 0.5988, 0.1299, 0.1743], ["I", "1a", 0.7403, 0.6333, 0.1442], ["I", "1a", 0.7964, 0.5797, 0.6495]], "relaxed_in": "r²SCAN+rVV10", "starting_structure": "a calculated one from the Alexandria database"}, "values": {"magnetic_order": "antiferromagnetic", "kind_of_order_is_decided_in_this_method": false, "net_moment_μB_per_formula_unit": 0.0, "site_moments_μB": {"Pu": [4.93, -4.93]}, "with_spin_orbit": {"sizes_of_spin_moments_μB": {"Pu": 4.77}}, "without_it_on_the_same_k_points": {"sizes_of_spin_moments_μB": {"Pu": 4.93}}, "list_of_orders_from_another_structure_or_filling": [{"order": "the ground state's order (spins opposed in 2/3 of the Pu–Pu pairs at 8.58 Å and 2/3 at 8.98 Å)", "energy_meV_per_magnetic_atom": -12.2}, {"order": "spins opposed in 2/3 of the Pu–Pu pairs at 8.58 Å and 1/3 at 8.98 Å", "energy_meV_per_magnetic_atom": -0.5}, {"order": "parallel spins", "energy_meV_per_magnetic_atom": 0}, {"order": "spins opposed in none of the Pu–Pu pairs at 8.58 Å and all at 8.98 Å", "energy_meV_per_magnetic_atom": 0.1}]}, "ground_state": {"method": "r²SCAN+rVV10", "program": "dft", "energy_above_hull_meV_per_atom": 64}, "notes_on_the_results": {"notes": ["By their coarse meshes of k-points, the list's energies can be several meV off.", "The runs in the list of orders had another structure, spin state or filling of the orbitals than the ground state, so their energies don't measure the coupling of its spins.", "The crystal's relaxation began in space group R3 with 10 atoms in the primitive cell, and didn't keep that symmetry.", "The magnetic order is undecided, since the lowest states are too close to rank with confidence. One of them has a net moment of 5.0 μB per formula unit, and the values are for another. Spins are parallel out to 7.67 Å, and opposed in all of the Pu–Pu pairs at 8.68 Å and in all at 8.77 Å. The spins form alternating (0 1 −1) layers, 6.4 Å apart. With its spins parallel, the net moment is 5.00 μB per formula unit, which counts the spin outside the spheres too.", "This is the lowest state found from four collinear starts. The list's distances and energies, per Pu, are from rougher runs with fewer k-points, on the structure to which parallel spins first relaxed. With the two compared states relaxed and with the full k-points, this state lies within 0.1 meV per Pu of parallel spins.", "Parallel spins gain 52 meV per Pu by a distortion that changes the crystal's symmetry, to which an opposed order led, and the comparison allows for that. Much of that gain may come from another filling of the f orbitals, and not from the atoms' moves.", "The ground state's band edges weren't searched for again with spin–orbit coupling, so its gap with that may be too wide."]}}